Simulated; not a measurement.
{"formula": "Np6PuN12", "space_group": "R-3", "property": "electric field gradients and quadrupole couplings", "method": {"name": "r²SCAN", "program": "dft", "known_error": "These runs use the DFT code's usual PAW data, as the ground state did."}, "notes": ["The gradients are for atoms at rest. Vzz is the tensor's principal value of largest size. A coupling is the size of eQVzz/h, for the isotope's tabulated quadrupole moment Q (Stone, IAEA, INDC(NDS)-0833, 2021). A site's number counts its element's sites in the structure's order.", "Spin–orbit coupling is left out, which can move the gradients at and beside Np and Pu. In our tests it moved some heavy elements' by next to nothing, and Bi's in Bi₂Se₃ by over half.", "The gradients are those of the magnetic state, whose order, uneven filling of the orbitals or slight distortion can give a site a gradient or an asymmetry that the structure's symmetry forbids. Where it makes a site's atoms differ, the largest is given. An NQR line leaves out the hyperfine field of that order, which would split it.", "The remaining notes are on the crystal's structure and ground state.", "A partly filled 5f shell has several states in r²SCAN, and a calculation can end in one that is up to 0.1 eV per atom above the lowest, with another gap and another ranking of the magnetic orders. In our tests, r²SCAN's volumes for metals with moments on uranium, plutonium or americium ran from 6% too small to 15% too large.", "The ground state's moments on neptunium and plutonium are the spins alone, without the orbital moments that spin–orbit coupling brings. The real moments on neptunium and plutonium, and their order, may be quite different, and in many such metals they vanish.", "r²SCAN can give a metal moments that are too large, or that the real one lacks, and can choose the wrong order."], "caution": "Some of these results are doubtful; see the notes after them.", "structure": {"cell": {"a": 9.953, "c": 9.125}, "sites": [["Np", "18f", 0.0456, 0.2551, 0.6588], ["Pu", "3a", 0, 0, 0], ["N", "18f", 0.0294, 0.2254, 0.3999], ["N", "18f", 0.0396, 0.2122, 0.8899]], "relaxed_in": "r²SCAN", "starting_structure": "a calculated one from the Alexandria database"}, "values": {"sites": {"Np": {"Vzz_1e21_V_per_m2": null}, "Pu": {"Vzz_1e21_V_per_m2": null}, "N1": {"Vzz_1e21_V_per_m2": -0.94, "asymmetry": 0.98, "isotope": "14N", "quadrupole_coupling_size_MHz": 0.466, "highest_NQR_line_MHz": 0.463}, "N2": {"Vzz_1e21_V_per_m2": 0.91, "asymmetry": 0.68, "Vzz_axis": "at 69° to its shortest bond (to Np)", "isotope": "14N", "quadrupole_coupling_size_MHz": 0.45, "highest_NQR_line_MHz": 0.414}}}, "ground_state": {"method": "r²SCAN", "program": "dft", "energy_above_hull_meV_per_atom": 20, "magnetic_order": "ferromagnetic"}, "notes_on_the_results": {"notes": ["In 10²¹ V/m², Vzz comes out as +21.7 (asymmetry 1.00) at Np and +62.8 (asymmetry 0.00) at Pu. That isn't given as a value, since the f shell may be partly filled, and this calculation can't be relied on for which of its orbitals are filled.", "Where the asymmetry is near 1, Vzz's sign and axis say little.", "The remaining notes are on the crystal's structure and ground state.", "Spin–orbit coupling, which is left out, splits the 5f bands of neptunium and plutonium, and DFT can miss strong correlation in them, so the real states at the Fermi level may be quite different."]}, "run_times": {"this_property": ["r²SCAN single point with electric field gradients (19 atoms, 800 k-points, spin-polarised): 2.5 min on 16 vCPUs (Intel Xeon).", "r²SCAN single point with electric field gradients on a coarser k-mesh as a check (19 atoms, 325 k-points, spin-polarised): 94 s on 16 vCPUs (Intel Xeon).", "Together these used 64 vCPU-minutes."]}}